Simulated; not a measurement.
{"formula": "CuNb2Se4S2", "space_group": "C2/m", "property": "relaxed structure and formation energy", "method": {"name": "r²SCAN+rVV10", "program": "dft", "known_error": "On layered crystals in our tests, it missed measured formation enthalpies by 0.08 eV per atom and volumes by 1.9% on average. Its competing phases and elements may have used any of our builds. Put on one zero, their energies agreed within 0.13 meV per atom in nine of ten, but about one magnetic run in fifty ended in another state."}, "notes": ["A learned potential took the relaxation's first steps, and DFT finished it. No distortion of lower symmetry was looked for, except any that an order of spins or orbitals brings, so the crystal may be unstable against one.", "In our tests the cohesive energies of 22 transition metals missed by 0.4 eV per atom on average, and a compound carries its elements' errors in proportion.", "The states at the Fermi level are averaged over about 0.1 eV.", "A label such as Se1 counts that element's sites, in the structure's order.", "The formation energy is relative to fcc Cu, bcc Nb, trigonal Se and orthorhombic S₈.", "Our list of phases has no other structure of this formula, so none was compared."], "structure": {"cell": {"a": 12.42, "b": 3.336, "c": 10.141, "beta": 115.89}, "sites": [["Cu", "2a", 0, 0, 0], ["Nb", "4i", 0.3248, 0, 0.7181], ["Se", "4i", 0.0006, 0, 0.2384], ["Se", "4i", 0.341, 0, 0.4561], ["S", "4i", 0.2023, 0, 0.1195]], "relaxed_in": "r²SCAN+rVV10", "before_relaxation": {"source": "a calculated one from the Open Quantum Materials Database", "space_group": "C2/m", "cell": {"a": 13.101, "b": 3.349, "c": 10.67, "beta": 120.23}, "sites": [["Cu", "2a", 0, 0, 0], ["Nb", "4i", 0.3273, 0, 0.7173], ["Se", "4i", 0.0003, 0, 0.2279], ["Se", "4i", 0.339, 0, 0.4651], ["S", "4i", 0.2011, 0, 0.1316]]}}, "values": {"formation_energy_eV_per_atom": -0.758, "energy_above_hull_meV_per_atom": 71, "cohesive_energy_eV_per_atom": 4.61, "band_gap_eV": 0.0, "states_at_fermi_level_per_eV_per_atom": 0.3, "unenhanced_sommerfeld_coefficient_mJ_per_K2_per_mol_of_atoms": 0.71, "density_g_per_cm3": 5.53, "volume_Å3_per_atom": 21.0, "magnetic_order": "antiferromagnetic", "kind_of_order_is_decided_in_this_method": true, "net_moment_μB_per_formula_unit": 0.0, "dimensions_of_bonding": 2, "is_polar": false, "nearest_neighbours_Å": {"Cu–S": 2.26, "Cu–Se": 2.41, "Nb–S": 2.47, "Nb–Se": 2.62}, "neighbours": {"Cu": "2 S at 2.26 Å, 2 Se at 2.41 Å and 4 Nb at 3.20 Å [CuS₂Se₂ square, angles 87 to 93°]", "Nb": "2 S at 2.47 Å, 5 Se (2 at 2.62, 2 at 2.64 and 1 at 2.75 Å) and 2 Cu at 3.20 Å", "Se1": "1 Cu at 2.41 Å and 2 Nb at 2.62 Å", "Se2": "3 Nb (2 at 2.64 and 1 at 2.75 Å)", "S": "1 Cu at 2.26 Å and 2 Nb at 2.47 Å"}, "shortest_distances_of_other_pairs_Å": {"Cu–Cu": 3.34, "Nb–Nb": 3.34}, "lowest_mixture_of_other_formulas": [{"formula": "Cu2Nb3S6", "space_group": "Cmc2_1", "share_of_atoms": 0.407, "formation_energy_eV_per_atom": -1.112, "structure_is_from": "our own calculations"}, {"formula": "Nb2Se9", "space_group": "P-1", "share_of_atoms": 0.362, "formation_energy_eV_per_atom": -0.589, "structure_is_from": "the Materials Project"}, {"formula": "NbSe3", "space_group": "P2_1/m", "share_of_atoms": 0.132, "formation_energy_eV_per_atom": -0.801, "structure_is_from": "the Materials Project"}, {"formula": "Cu3NbSe4", "space_group": "P-43m", "share_of_atoms": 0.099, "formation_energy_eV_per_atom": -0.578, "structure_is_from": "the Materials Project"}], "energy_above_that_mixture_meV_per_atom": 71}, "notes_on_the_results": {"notes": ["The hull is built from a list of measured and predicted phases of these elements, in the same method. Most of those were relaxed by a learned potential and then loosely by DFT, which in a few left the potential's cell as it was. Unlike the crystal, the competing phases and elements weren't searched for opposed orders of spins that no one atom holds, which could lower some of them.", "Through its 2 Se and 2 S, Cu shares edges with 4 Nb. Through its 5 Se and 2 S, Nb shares faces with 2 Nb, and edges with 2 Cu and 2 Nb.", "The strongest bonds, judged by their lengths, form layers, and the shortest contact between those is S–S at 3.54 Å.", "Each spin is spread over several atoms or lies between them. The spin density's absolute value adds up to 0.62 μB per formula unit, and the moments within atomic spheres, without their signs, to 0.39. The state that counts as parallel spins has a net moment of 0.37 μB per formula unit. DFT often gives a metal weak moments that the real one lacks, so this one's may not be real."]}, "run_times": {"relaxation_and_ground_state": ["The learned potential PET-MAD, first guess at the structure, which DFT may not use (9 atoms): 12 s on 4 vCPUs (AMD EPYC).", "r²SCAN+rVV10 single point, 2 runs (9 atoms): 13 s (225 k-points, light settings) and 17 s (54 k-points, spin-polarised) on 4 vCPUs (AMD EPYC).", "r²SCAN+rVV10 single point, 8 runs (spin-polarised, light settings): from 9 s (9 atoms, 225 k-points) to 29 s (18 atoms, 120 k-points) on 16 vCPUs (AMD EPYC), summing to 2.0 min.", "r²SCAN+rVV10 relaxation, 4 runs (9 atoms): from 16 s (225 k-points, spin-polarised, 2 steps) to 62 s (225 k-points, spin-polarised, 9 steps) on 16 vCPUs (AMD EPYC), summing to 2.2 min.", "r²SCAN+rVV10 single point, 13 runs (spin-polarised, light settings): from 12 s (9 atoms, 120 k-points) to 52 s (18 atoms, 60 k-points) on 4 vCPUs (Intel Xeon), summing to 6.6 min.", "r²SCAN+rVV10 single point, 6 runs (18 atoms, spin-polarised): from 55 s (240 k-points) to 4.2 min (600 k-points) on 16 vCPUs (Intel Xeon), summing to 13 min.", "r²SCAN+rVV10 relaxation (18 atoms, 240 k-points, spin-polarised, 4 steps): 4.5 min on 16 vCPUs (Intel Xeon).", "r²SCAN+rVV10 single point with band energies (18 atoms, 240 k-points, bands at 304 k-points, spin-polarised): 4.4 min on 16 vCPUs (Intel Xeon).", "Together these used 7.5 vCPU-hours."]}}